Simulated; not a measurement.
{"formula": "CrSbSe3", "space_group": "Pnma", "property": "effective masses", "method": {"name": "r²SCAN+rVV10 without spin–orbit coupling or phonons, as the bare bands' conductivity masses, averaged over each edge's carriers at 300 K", "program": "The DFT code and BoltzTraP2 26.3.1", "known_error": "We have no test on magnets, whose masses depend strongly on the functional."}, "notes": ["A carrier's mass is the harmonic mean over directions.", "The distance to the next band is the least at one k-point, among the states within 0.1 eV of the edge.", "A density-of-states mass is that of one band with both spins which would hold as many carriers.", "Spin–orbit coupling on its heavy atoms can change the masses markedly.", "The moments are held in their order, which a real crystal may have lost at 300 K. Another order, even of nearly the same energy, can halve or double a heavy mass.", "Coordinates of k are in the reciprocal axes of the conventional cell.", "The remaining notes are on the crystal's structure and ground state.", "Without a U, the gap in r²SCAN+rVV10 of a compound with moments on an open d shell can be several times too narrow.", "r²SCAN+rVV10 can choose the wrong magnetic order, or give one to a crystal that really has none."], "caution": "Some of these results are doubtful; see the notes after them.", "values": {"electron_mass_mₑ": 1.2, "electron_masses_by_direction_mₑ": {"along a": 0.85, "along b": 1.4, "along c": 1.7}, "electron_density_of_states_mass_mₑ": 1.5, "effective_density_of_conduction_states_at_300_K_per_cm3": 4.6e+19, "conduction_bottom_at": "zone-boundary point k = (0, 0.5, 0.5)", "distance_to_the_next_conduction_band_of_its_spin_eV": 0.0, "distance_to_the_conduction_bottom_of_the_other_spin_eV": 0.3, "hole_mass_mₑ": 0.77, "hole_masses_by_direction_mₑ": {"along a": 0.67, "along b": 0.68, "along c": 1.1}, "hole_density_of_states_mass_mₑ": 0.5, "effective_density_of_valence_states_at_300_K_per_cm3": 8.9e+18, "valence_top_at": "Γ", "distance_to_the_next_valence_band_of_its_spin_eV": 0.04, "distance_to_the_valence_top_of_the_other_spin_eV": 0.3}, "structure": {"cell": {"a": 9.248, "b": 3.802, "c": 13.365}, "sites": [["Cr", "4c", 0.1568, 0.25, 0.0442], ["Sb", "4c", 0.0295, 0.25, 0.6583], ["Se", "4c", 0.1729, 0.25, 0.4837], ["Se", "4c", 0.286, 0.25, 0.2128], ["Se", "4c", 0.4991, 0.25, 0.6076]], "relaxed_in": "r²SCAN+rVV10", "starting_structure": "a calculated one from the Materials Project"}, "ground_state": {"method": "r²SCAN+rVV10", "program": "dft", "energy_above_hull_meV_per_atom": 0, "magnetic_order": "ferromagnetic"}, "notes_on_the_results": {"notes": ["Two bands of one spin meet at the conduction bottom."]}, "run_times": {"this_property": ["r²SCAN+rVV10 single point with band energies, 6 runs (20 atoms, 80 k-points, spin-polarised): from 37 s (bands at 36 k-points) to 1.7 min (bands at 320 k-points) on 16 vCPUs (AMD EPYC), summing to 7.8 min.", "BoltzTraP2, band interpolation and Boltzmann transport (20 atoms, 19 bands, 659 irreducible k-points): 36 s on 4 vCPUs (AMD EPYC).", "Together these used 2.1 vCPU-hours."]}}